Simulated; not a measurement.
{"formula": "FeNiRh4In2", "space_group": "P4/mmm", "property": "electric field gradients and quadrupole couplings", "method": {"name": "r²SCAN", "program": "our DFT code", "known_error": "In our tests on 74 crystals, none a known magnet or with a U, 83 quadrupole couplings lay typically 10% from the measured ones, but small ones can be far off, and in four salts with nearly degenerate d orbitals Fe's Mössbauer splittings were mostly 1.6 to 3 times too large."}, "notes": ["The gradients are for atoms at rest. Vzz is the tensor's principal value of largest size. A coupling is the size of eQVzz/h, for the isotope's tabulated quadrupole moment Q (Stone, IAEA, INDC(NDS)-0833, 2021). A site's number counts its element's sites in the structure's order.", "Spin–orbit coupling is left out, which can move the gradients at and beside In. In our tests it moved some heavy elements' by next to nothing, and Bi's in Bi₂Se₃ by over half.", "The gradient at Ni is less sure than the known error says. In our repeats of gradients over 0.3 × 10²¹ V/m² that passed our other checks, our DFT code's and VASP's sizes differed by over a quarter at 17 of 48 sites of Ni and 12 of 44 of Ir, against 4% of all others.", "The gradients are those of the magnetic state, whose order, uneven filling of the orbitals or slight distortion can give a site a gradient or an asymmetry that the structure's symmetry forbids. Where it makes a site's atoms differ, the largest is given. An NQR line leaves out the hyperfine field of that order, which would split it.", "The remaining notes are on the crystal's structure and ground state.", "r²SCAN puts the magnetic metals Cr, Fe and Co too low in energy beside many of their compounds, so one that has been made can seem unstable, most of all where that element is among its competing phases.", "A non-collinear magnetic order, of which none was calculated, may be lower.", "r²SCAN can give a metal moments that are too large, or that the real one lacks, and can choose the wrong order."], "caution": "Some of these results are doubtful; see the notes after them.", "values": {"sites": {"Fe": {"Vzz_1e21_V_per_m2": -0.5, "asymmetry": 0.0}, "Ni": {"Vzz_1e21_V_per_m2": -7.1, "asymmetry": 0.0, "isotope": "61Ni", "quadrupole_coupling_size_MHz": 27.8, "highest_NQR_line_MHz": 13.9}, "Rh": {"Vzz_1e21_V_per_m2": -1.18, "asymmetry": 0.07}, "In1": {"Vzz_1e21_V_per_m2": -0.47, "asymmetry": 0.0, "Vzz_axis": "along c", "isotope": "115In", "quadrupole_coupling_size_MHz": 8.85, "highest_NQR_line_MHz": 1.48}, "In2": {"Vzz_1e21_V_per_m2": 0.72, "asymmetry": 0.0, "Vzz_axis": "along c", "isotope": "115In", "quadrupole_coupling_size_MHz": 13.4, "highest_NQR_line_MHz": 2.23}}}, "structure": {"cell": {"a": 4.368, "c": 6.176}, "sites": [["Fe", "1a", 0, 0, 0], ["Ni", "1d", 0.5, 0.5, 0.5], ["Rh", "4i", 0, 0.5, 0.2488], ["In", "1b", 0, 0, 0.5], ["In", "1c", 0.5, 0.5, 0]], "relaxed_in": "r²SCAN", "starting_structure": "a calculated one from the Open Quantum Materials Database"}, "ground_state": {"method": "r²SCAN", "program": "our DFT code", "energy_above_hull_meV_per_atom": 37, "magnetic_order": "ferromagnetic"}, "notes_on_the_results": {"notes": ["By Löwdin's projections, In1's p orbital along the axis of Vzz holds 0.81 electrons, and the two across it 0.79 each on average; In2's p orbital along the axis of Vzz holds 0.79 electrons, and the two across it 0.81 each on average. These counts move charge from anions to cations, so they compare only between sites with like neighbours, and to about 0.03 electron. In our tests an imbalance of under 0.2 electron followed the gradient poorly.", "At Fe, Ni and Rh, a coarser mesh of k-points may change the gradient by up to a quarter, or by 0.04 × 10²¹ V/m² where it is small."]}, "run_times": {"this_property": ["Our DFT code, r²SCAN single point with electric field gradients, 2 runs (8 atoms, spin-polarised): 41 s (1,694 k-points) and 76 s (3,380 k-points) on 16 vCPUs (AMD EPYC).", "Our DFT code, r²SCAN single point (8 atoms, 720 k-points, spin-polarised): 79 s on 4 vCPUs (AMD EPYC).", "Together these used 36 vCPU-minutes."]}}